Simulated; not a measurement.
{"formula": "YGaSn", "space_group": "I4_1md", "property": "Mössbauer parameters", "of": {"nucleus": "119Sn"}, "method": {"name": "r²SCAN", "program": "dft", "known_error": "In our tests its isomer shifts missed 27 measured ones by 0.12 mm/s on average, and its splittings were typically a quarter off, and too large for tin(II)."}, "notes": ["The parameters are for atoms at rest. Velocities are for the γ ray of 23.87 keV. The splitting has the sign of eQVzz, for the excited level's tabulated quadrupole moment Q of −132 mb (Stone, IAEA, INDC(NDS)-0833, 2021).", "The isomer shift is against CaSnO₃ or SnO₂, from the density at the nucleus by a straight line that is fitted to the measured shifts of 27 sites. How well it ranks similar crystals hasn't been tested.", "Spin–orbit coupling is left out, which can move the gradients at and beside Sn. In our tests it moved some heavy elements' by next to nothing, and Bi's in Bi₂Se₃ by over half.", "Where the asymmetry is near 1, the signs and Vzz's axis say little."], "structure": {"cell": {"a": 4.232, "c": 16.224}, "sites": [["Y", "4a", 0, 0, 0], ["Ga", "4a", 0, 0, 0.4251], ["Sn", "4a", 0, 0, 0.5849]], "relaxed_in": "r²SCAN", "starting_structure": "a guess, made by putting other elements into a structure that a learned potential had relaxed, and scaling its cell"}, "values": {"sites": {"Sn": {"isomer_shift_mm_per_s": 1.73, "quadrupole_splitting_mm_per_s": -0.71, "Vzz_1e21_V_per_m2": 7.71, "asymmetry": 0.86, "Vzz_axis": "along c (towards a neighbouring Ga)"}}}, "ground_state": {"method": "r²SCAN", "program": "dft", "energy_above_hull_meV_per_atom": 190, "magnetic_order": "none"}, "notes_on_the_results": {"notes": ["By Löwdin's projections, Sn's valence shell holds 1.18 s and 2.89 p electrons, of which the p orbital along the axis of Vzz holds 0.87 electrons, and the two across it 1.01 each on average. These counts move charge from anions to cations, so they compare only between sites with like neighbours, and to about 0.03 electron. In our tests an imbalance of under 0.2 electron followed the gradient poorly. In a few test crystals an s electron was worth about +3.6 mm/s of shift, and a p electron −0.4."]}, "run_times": {"this_property": ["r²SCAN single point with electric field gradients (6 atoms, 3,087 k-points): 13 s on 16 vCPUs (AMD EPYC).", "r²SCAN single point with electric field gradients (6 atoms, 1,600 k-points): 33 s on 4 vCPUs (AMD EPYC).", "r²SCAN single point (6 atoms, 576 k-points): 18 s on 4 vCPUs (AMD EPYC).", "Together these used 6.9 vCPU-minutes."]}}